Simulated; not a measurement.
{"formula": "Sr2Pd6PTe", "space_group": "Pmmn", "property": "relaxed structure and formation energy", "method": {"name": "r²SCAN", "program": "dft", "known_error": "On compounds other than oxides and halides in our tests, it missed measured formation enthalpies by 0.06 eV per atom and volumes by 1.6% on average. Its competing phases and elements may have used any of our builds. Put on one zero, their energies agreed within 0.13 meV per atom in nine of ten, but about one magnetic run in fifty ended in another state."}, "notes": ["A learned potential took the relaxation's first steps, and DFT finished it. No distortion of lower symmetry was looked for, except any that an order of spins or orbitals brings, so the crystal may be unstable against one.", "The values with spin–orbit coupling rest on a further run, with no atom moved. All the others leave it out.", "The hull is built from a list of measured and predicted phases of these elements, in the same method. Most of those were relaxed by a learned potential and then loosely by DFT, which in a few left the potential's cell as it was.", "In our tests the cohesive energies of 22 transition metals missed by 0.4 eV per atom on average, and a compound carries its elements' errors in proportion.", "The states at the Fermi level are averaged over about 0.1 eV.", "A label such as Pd1 counts that element's sites, in the structure's order.", "Our list of phases has no other structure of this formula, so none was compared."], "structure": {"origin_choice": 2, "cell": {"a": 5.713, "b": 8.993, "c": 8.171}, "sites": [["Sr", "4e", 0.25, 0.0113, 0.2292], ["Pd", "4e", 0.25, 0.0048, 0.6174], ["Pd", "4f", 0.0098, 0.25, 0.9526], ["Pd", "4f", 0.5062, 0.25, 0.5056], ["P", "2a", 0.25, 0.25, 0.726], ["Te", "2b", 0.25, 0.75, 0.7843]], "relaxed_in": "r²SCAN", "before_relaxation": {"source": "a calculated one from the Alexandria database", "space_group": "Pmmn", "origin_choice": 2, "cell": {"a": 5.786, "b": 9.096, "c": 8.169}, "sites": [["Sr", "4e", 0.25, 0.0121, 0.2297], ["Pd", "4e", 0.25, 0.005, 0.6198], ["Pd", "4f", 0.0094, 0.25, 0.9522], ["Pd", "4f", 0.5063, 0.25, 0.5051], ["P", "2a", 0.25, 0.25, 0.7259], ["Te", "2b", 0.25, 0.75, 0.7845]]}}, "values": {"formation_energy_eV_per_atom": -0.763, "energy_above_hull_meV_per_atom": 96, "cohesive_energy_eV_per_atom": 4.15, "band_gap_eV": 0.0, "states_at_fermi_level_per_eV_per_atom": 0.32, "unenhanced_sommerfeld_coefficient_mJ_per_K2_per_mol_of_atoms": 0.76, "density_g_per_cm3": 7.69, "volume_Å3_per_atom": 20.99, "magnetic_order": "none", "formation_energy_with_spin_orbit_eV_per_atom": -0.756, "band_gap_with_spin_orbit_eV": 0.0, "states_at_fermi_level_with_spin_orbit_per_eV_per_atom": 0.32, "dimensions_of_bonding": 3, "is_polar": false, "nearest_neighbours_Å": {"Pd–P": 2.3, "Pd–Te": 2.61, "Sr–Pd": 3.12}, "neighbours": {"Sr": "11 Pd at 3.12 to 3.49 Å and 2 Te at 3.57 Å", "Pd1": "1 P at 2.38 Å, 1 Te at 2.67 Å, 4 Pd (2 at 2.80 and 2 at 2.86 Å) and 3 Sr (2 at 3.12 and 1 at 3.17 Å)", "Pd2": "1 P at 2.30 Å, 1 Te at 2.61 Å, 2 Pd at 2.74 and 2.97 Å and 4 Sr (2 at 3.15 and 2 at 3.41 Å)", "Pd3": "1 P at 2.32 Å, 1 Te at 2.75 Å, 6 Pd at 2.79 to 2.93 Å and 4 Sr (2 at 3.44 and 2 at 3.49 Å)", "P": "6 Pd (2 at 2.30, 2 at 2.32 and 2 at 2.38 Å)", "Te": "6 Pd (2 at 2.61, 2 at 2.67 and 2 at 2.75 Å) and 4 Sr at 3.57 Å"}, "shortest_distances_of_other_pairs_Å": {"Sr–P": 3.72}, "lowest_mixture_of_other_formulas": [{"formula": "Sr2Pd8P", "space_group": "Amm2", "share_of_atoms": 0.471, "formation_energy_eV_per_atom": -0.615, "structure_is_by_analogy": true}, {"formula": "Pd6P", "space_group": "P2_1/c", "share_of_atoms": 0.2, "formation_energy_eV_per_atom": -0.331, "structure_is_from": "the Materials Project"}, {"formula": "SrTe", "space_group": "Fm-3m", "share_of_atoms": 0.2, "formation_energy_eV_per_atom": -2.041, "structure_is_from": "the Materials Project"}, {"formula": "SrPd6P2", "space_group": "Pa-3", "share_of_atoms": 0.129, "formation_energy_eV_per_atom": -0.739, "structure_is_by_analogy": true}], "energy_above_that_mixture_meV_per_atom": 96}, "notes_on_the_results": {"notes": ["The formation energy is relative to fcc Sr (ferromagnetic in r²SCAN, unlike the real metal; the moments lower that metal by about 8 meV per Sr atom), fcc Pd (ferromagnetic in r²SCAN, unlike the real metal; the moments lower that metal by about 10 meV per Pd atom), black P (measured enthalpies usually start from red P or else from white P, which lies higher) and trigonal Te.", "No lower state came from starting with parallel spins."]}, "run_times": {"relaxation_and_ground_state": ["The learned potential PET-MAD, first guess at the structure, which DFT may not use (20 atoms): 12 s on 4 vCPUs (Intel Xeon).", "r²SCAN single point, 2 runs (20 atoms): 24 s (72 k-points, light settings) and 61 s (24 k-points, spin-polarised) on 4 vCPUs (Intel Xeon).", "r²SCAN single point, 3 runs (20 atoms): from 20 s (72 k-points, spin-polarised, light settings) to 34 s (210 k-points) on 16 vCPUs (Intel Xeon), summing to 74 s.", "r²SCAN relaxation, 2 runs (20 atoms): 25 s (210 k-points, 3 steps) and 36 s (90 k-points, 6 steps) on 16 vCPUs (Intel Xeon).", "r²SCAN single point with band energies (20 atoms, 120 k-points, bands at 116 k-points): 57 s on 16 vCPUs (Intel Xeon).", "r²SCAN single point with density of states (20 atoms, 54 k-points, 432-point k-mesh for the density of states): 40 s on 16 vCPUs (Intel Xeon).", "r²SCAN+SOC single point with density of states (20 atoms, 54 k-points, 432-point k-mesh for the density of states): 1.9 min on 16 vCPUs (Intel Xeon).", "Together these used 99 vCPU-minutes."]}}